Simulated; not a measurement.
{"formula": "AlAs", "space_group": "P4_2/mnm", "property": "relaxed structure and formation energy", "method": {"name": "r²SCAN", "program": "dft", "known_error": "On compounds other than oxides and halides in our tests, it missed measured formation enthalpies by 0.06 eV per atom and volumes by 1.6% on average. Its competing phases and elements may have used any of our builds. Put on one zero, their energies agreed within 0.13 meV per atom in nine of ten, but about one magnetic run in fifty ended in another state."}, "notes": ["A learned potential took the relaxation's first steps, and DFT finished it. No distortion of lower symmetry was looked for, except any that an order of spins or orbitals brings, so the crystal may be unstable against one.", "The hull is built from a list of measured and predicted phases of these elements, in the same method. Most of those were relaxed by a learned potential and then loosely by DFT, which in a few left the potential's cell as it was.", "The formation energy is relative to fcc Al and black As (not its usual form).", "The list of phases keeps few compounds that are far from stable, so others may well be bound, and the lowest mixture would then be lower.", "The gap in r²SCAN is typically 20 to 30% too narrow, by our tests."], "structure": {"cell": {"a": 6.894, "c": 4.034}, "sites": [["Al", "4f", 0.1722, 0.1722, 0], ["As", "4g", 0.1867, 0.8133, 0]], "relaxed_in": "r²SCAN", "before_relaxation": {"source": "a calculated one from the Alexandria database", "space_group": "P4_2/mnm", "cell": {"a": 6.973, "c": 4.069}, "sites": [["Al", "4f", 0.1727, 0.1727, 0], ["As", "4g", 0.1857, 0.8143, 0]]}}, "values": {"formation_energy_eV_per_atom": -0.553, "energy_above_hull_meV_per_atom": 73, "cohesive_energy_eV_per_atom": 3.78, "band_gap_eV": 1.79, "gap_is_direct": false, "least_direct_gap_eV": 2.0, "density_g_per_cm3": 3.53, "volume_Å3_per_atom": 23.97, "magnetic_order": "none", "dimensions_of_bonding": 3, "is_polar": false, "nearest_neighbours_Å": {"Al–As": 2.44}, "neighbours": {"Al": "4 As (2 at 2.44 and 2 at 2.48 Å) [AlAs₄ tetrahedron, angles 95 to 112°]", "As": "4 Al (2 at 2.44 and 2 at 2.48 Å)"}, "shortest_distances_of_other_pairs_Å": {"Al–Al": 3.36}, "lowest_mixture_of_other_formulas": [{"formula": "Al", "share_of_atoms": 0.5}, {"formula": "As", "share_of_atoms": 0.5}], "energy_above_that_mixture_meV_per_atom": -553}, "measured": ["Measured on AlAs (F-43m): band gap 2.16 eV (298 K).", "Measured on AlAs (F-43m): band gap 2.16 eV.", "Measured on AlAs (cubic, F-43m): band gap 2.16 eV (indirect).", "Measured on AlAs (zincblende, F-43m): cohesive energy 774 kJ/mol (heat of atomization at 298 K, from thermochemical data).", "Measured on AlAs (F-43m): cohesive energy 178 kcal/mol (four-coordinate structure).", "Measured on AlAs (zincblende, F-43m): cohesive energy 179 kcal/mol.", "Measured on AlAs (zincblende, F-43m): density 3.76 g/cm³.", "Measured on AlAs (zincblende, F-43m): density 3.76 g/cm³ (calculated from lattice parameter).", "Measured on AlAs (F-43m): density 3.729 g/cm³ (300 K).", "Measured on AlAs (F-43m): formation enthalpy -120 kJ/mol.", "Measured on AlAs (F-43m): formation enthalpy -27.8 kcal/mol (298 K).", "Measured on AlAs (cubic, F-43m): formation enthalpy -0.6027 eV/atom (298 K).", "Measured on AlAs (F-43m): smallest direct gap 2.9 eV (300 K).", "Measured on AlAs (zincblende, F-43m): smallest direct gap 2.95 eV (300 K).", "Measured on AlAs (zincblende, F-43m): smallest direct gap 3.02 eV (300 K).", "Measured on AlAs (F-43m): volume 22.67 Å³/atom (diffraction)."], "notes_on_the_results": {"notes": ["Through its 4 As, Al shares an edge with 1 Al, and corners with 10 Al (Al–As–Al 111 to 114°).", "The crystal lies 73 meV per atom above another structure of this formula, a measured one (COD 1540257) in space group F-43m. That structure has a formation energy of −0.626 eV per atom and 22.9 Å³ per atom, and is listed with 2 atoms in its primitive cell. On its own mesh of k-points, that structure's gap is 1.9 eV in r²SCAN.", "No moments survive from a start with parallel spins.", "The band gap is indirect, from a point near k = (0.07, 0.07, 0) to A. The least direct gap lies at a point near k = (0.04, 0.04, 0). Here k is in the reciprocal axes of the conventional cell."]}, "run_times": {"relaxation_and_ground_state": ["The learned potential PET-MAD, first guess at the structure, which DFT may not use (8 atoms): 11 s on 4 vCPUs (Intel Xeon).", "r²SCAN single point, 2 runs (8 atoms): 8 s (48 k-points, spin-polarised) and 16 s (192 k-points) on 4 vCPUs (AMD EPYC).", "r²SCAN relaxation (8 atoms, 48 k-points, 4 steps): 9 s on 4 vCPUs (AMD EPYC).", "r²SCAN single point with band energies, 5 runs (8 atoms, 48 k-points): from 6 s (bands at 16 k-points) to 12 s (bands at 53 k-points) on 4 vCPUs (AMD EPYC), summing to 39 s.", "Together these used 5.5 vCPU-minutes."]}}